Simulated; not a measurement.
{"title": "The residual resistivity of Al4Ca (space group I4/mmm) with Al on sites of Ca, 6.0 for each 100 of all its sites, which is 30% of its Ca sites", "composition, at.%": {"Ca": 14.0, "Al": 86.0}, "the perfect crystal": "Al4Ca (space group I4/mmm), I4/mmm (139)", "series": ["The residual resistivity of Al4Ca (space group I4/mmm) with Al on sites of Ca", "The residual resistivity of Al4Ca (space group I4/mmm) with defects, about 6 for each 100 of all the crystal's sites", "The residual resistivity of aluminides with Al on sites of the other element, about 6 for each 100 of all the crystal's sites"], "method": "The Kubo–Greenwood formula, summed by our own script on the levels and velocities of plane-wave PAW DFT in VASP 6.6.1, in r²SCAN, PBEsol and LDA, all on structures that PBEsol relaxed at 400 eV on 2×2×2 k-points. Each method has one self-consistent run on each cell, on 8 other inequivalent k-points, at 400 eV, with a Gaussian smearing of 0.1 eV and the PBE PAW datasets Al and Ca_sv. The runs have no spin, and no moments were tried. A periodic cell conducts perfectly by itself, so each one's conductivity, as a mean over directions, was summed with an added scattering rate η of 0.1 to 0.5 eV (a Lorentzian's half width), and fitted to 1/(ρ + aη) + cη. The result is the cells' mean ρ, and the extrapolation is our own. The atoms are at rest, so it leaves out phonons, as well as grain boundaries, surfaces, spin–orbit coupling and localisation beyond the cell.", "structures found by": "Three supercells of different shapes each had 40 Ca and 160 Al sites. In each, 12 random Ca atoms were replaced by Al. Each cell was shaken and relaxed on the learned potential PET-MAD, and PBEsol then relaxed its atoms and its cell. The disorder is frozen in, and wasn't annealed. We didn't calculate whether the crystal would hold so much, or would hold it in this form, so a real film may instead have other defects, clusters or a second phase.", "our tests": "We compared about 680 of our results with about 3 defects for each 100 sites, in PBEsol, with the dilute limit by another method and program, which they needn't match exactly. In hosts with ample carriers, about 530 defects with no spin gave a median of 0.99 times that limit, with four fifths between 0.78 and 1.22 times, and all between 0.3 and 2.5. Another 70 weak scatterers, whose limit is under 5 µΩ·cm, gave 0.8 to 2.3 times, and 34 that were run with spin 0.2 to 1.9. In semimetals and other hosts with few carriers, 46 gave 0.1 to 3.3 times. That leaves out the cases that we call unresolved and ten whose guests lay in another place, and no larger amount was compared. The functionals share these errors, so their spread is no bound on them.", "lab check": "This method narrowly passed its lab check on crystals. r²SCAN (or PBEsol, for three with moments) was off by a factor of 1.32 on average, where our limit for passing is 1.35, against the measured residual resistivities of 21 crystals with 2 to 26% of vacancies or solutes. It gave 0.6 to 1.3 times the measured value, but 3.5 times for one nitride whose perfect crystal is unstable. It put in the right order all ten pairs that differ only in amount, and whose measured values differ by over 20%. None had interstitials or exchanged atoms, and none was of NiAl, TiN, Ru, Mo, Rh or Ir.", "doubts": ["Some of these results are doubtful; see the notes after them."], "results": {"r²SCAN": {"the residual resistivity, in µΩ·cm": 67.7, "the same from each cell alone, µΩ·cm": [59.2, 71.0, 72.8], "the same from η of 0.2 to 0.6 eV, µΩ·cm": 70.6, "the same for the perfect crystal, which should give zero, µΩ·cm": 4.0, "states at the Fermi level, per eV and atom": 0.37, "the perfect crystal's states there": 0.3}, "PBEsol": {"the residual resistivity, in µΩ·cm": 59.5, "the same from each cell alone, µΩ·cm": [50.4, 63.6, 64.4], "the same from η of 0.2 to 0.6 eV, µΩ·cm": 61.9, "the same for the perfect crystal, which should give zero, µΩ·cm": 4.3, "states at the Fermi level, per eV and atom": 0.41, "the perfect crystal's states there": 0.36}, "LDA": {"the residual resistivity, in µΩ·cm": 59.3, "the same from each cell alone, µΩ·cm": [50.4, 63.6, 64.1], "the same from η of 0.2 to 0.6 eV, µΩ·cm": 61.8, "the same for the perfect crystal, which should give zero, µΩ·cm": 4.3, "states at the Fermi level, per eV and atom": 0.41, "the perfect crystal's states there": 0.35}}, "the methods' range, as % of their mean": 14, "the resistivity over the number of defects for each 100 of all the sites, µΩ·cm": {"r²SCAN": 11, "PBEsol": 9.9, "LDA": 9.9}, "each element's rough share of the states at the Fermi level within the atoms' spheres, in r²SCAN, %": {"Ca": 21, "Al": 79}, "the relaxed cells, in PBEsol": {"density, g/cm³": 2.41, "the perfect crystal's density, g/cm³": 2.37, "swelling over the perfect crystal with as many sites, % by volume (unsure by 0.5 points or more)": -4.1, "the largest principal strain of any cell against the perfect crystal, at equal volumes, % (unsure by up to 2 points)": 6.4, "rms move of the atoms from their sites, Å": 0.54, "shortest and typical distance from an atom of the first element to the nearest of the second, Å": {"Ca–Ca": [3.78, 4.04], "Ca–Al": [3.05, 3.16], "Al–Al": [2.5, 2.61]}}, "the first cell": {"vectors, Å": [[-0.063, 8.427, -11.614], [-0.093, -12.656, -11.62], [-16.139, -0.025, -0.112]], "atoms, Å": [["Al", -13.63, -5.9, -17.15], ["Al", -13.91, -4.17, -14.65], ["Al", -13.99, -6.38, -13.0], ["Al", -14.03, -6.57, -10.44], ["Al", -12.05, -6.11, -14.84], ["Al", -12.13, -6.38, -8.56], ["Al", -11.87, -0.04, -18.46], ["Al", -10.42, -1.11, -16.44], ["Al", -10.24, -8.71, -9.07], ["Al", -10.1, -4.18, -14.25], ["Al", -10.23, -6.5, -12.98], ["Al", -10.26, -6.47, -10.41], ["Al", -8.17, -6.22, -14.65], ["Al", -8.16, -6.44, -8.75], ["Al", -8.65, 0.0, -18.58], ["Al", -8.48, 0.91, -16.12], ["Al", -6.17, -8.42, -8.55], ["Al", -6.35, -4.12, -14.55], ["Al", -5.88, -6.3, -12.92], ["Al", -5.99, -6.37, -10.31], ["Al", -4.27, -6.46, -15.04], ["Al", -4.32, -8.39, -10.93], ["Al", -4.02, -6.26, -8.51], ["Al", -3.89, -0.13, -18.78], ["Al", -4.0, -0.08, -16.21], ["Al", -1.97, -8.58, -9.12], ["Al", -2.12, -4.39, -14.57], ["Al", -2.62, -6.65, -13.03], ["Al", -2.35, -6.43, -10.54], ["Al", -0.2, -6.48, -14.15], ["Al", -0.12, -8.11, -11.57], ["Al", -0.13, -6.44, -9.02], ["Al", -0.41, 0.25, -18.67], ["Al", -0.26, 0.16, -16.13], ["Al", -14.04, -8.48, -8.51], ["Al", -14.23, -0.08, -14.67], ["Al", -14.23, -2.15, -12.98], ["Al", -14.26, -2.26, -10.38], ["Al", -11.99, -1.95, -14.39], ["Al", -14.46, 4.21, -14.86], ["Al", -13.78, 2.08, -13.19], ["Al", -13.99, 2.05, -10.56], ["Al", -11.95, 1.05, -15.56], ["Al", -12.1, -2.23, -8.8], ["Al", -12.1, -4.2, -6.96], ["Al", -11.74, 3.81, -15.86], ["Al", -10.13, -4.3, -8.8], ["Al", -10.37, -2.44, -18.69], ["Al", -9.97, 0.21, -14.0], ["Al", -9.66, -2.03, -12.78], ["Al", -9.76, -2.05, -10.25], ["Al", -8.22, -1.81, -15.0], ["Al", -10.31, -6.19, -6.24], ["Al", -10.41, 5.11, -13.59], ["Al", -11.09, 2.54, -13.15], ["Al", -10.37, 2.22, -10.56], ["Al", -8.45, 2.37, -13.89], ["Al", -8.09, -2.06, -8.24], ["Al", -8.16, -4.41, -7.01], ["Al", -8.67, -4.64, -4.46], ["Al", -6.08, -4.22, -8.7], ["Al", -6.23, 0.15, -14.73], ["Al", -6.6, -1.89, -12.96], ["Al", -6.61, -2.0, -10.4], ["Al", -4.3, -2.08, -14.46], ["Al", -6.12, 4.29, -14.61], ["Al", -6.03, 2.17, -12.98], ["Al", -6.04, 2.06, -10.42], ["Al", -4.04, 2.17, -14.77], ["Al", -4.24, -2.16, -9.05], ["Al", -3.83, -3.96, -7.11], ["Al", -3.71, -3.98, -4.58], ["Al", -2.08, -4.32, -9.04], ["Al", -2.14, -0.04, -14.36], ["Al", -2.04, -2.26, -13.01], ["Al", -1.99, -2.15, -10.47], ["Al", -16.17, -2.22, -14.82], ["Al", -2.47, -6.34, -5.9], ["Al", -2.14, 4.3, -14.14], ["Al", -2.23, 2.09, -12.82], ["Al", -2.25, 2.19, -10.28], ["Al", -16.17, 2.04, -14.42], ["Al", -0.14, -2.28, -8.59], ["Al", -0.28, -4.58, -7.15], ["Al", -0.6, -4.63, -4.65], ["Al", -14.15, -4.39, -8.75], ["Al", -14.52, -0.1, -3.34], ["Al", -14.82, 6.51, -13.1], ["Al", -13.92, 6.12, -10.64], ["Al", -12.51, -2.21, -3.11], ["Al", -12.19, 2.01, -8.61], ["Al", -12.2, -0.16, -7.15], ["Al", -12.22, -0.07, -4.57], ["Al", -10.07, 0.06, -8.7], ["Al", -10.26, -0.54, -2.8], ["Al", -9.24, 7.35, -11.77], ["Al", -11.05, 5.51, -10.84], ["Al", -8.19, -2.34, -3.1], ["Al", -8.18, 0.43, -11.52], ["Al", -8.22, 2.07, -8.93], ["Al", -7.96, 0.31, -6.92], ["Al", -8.02, 0.05, -4.34], ["Al", -6.08, -0.03, -8.71], ["Al", -5.65, 0.26, -2.99], ["Al", -6.41, 6.62, -12.97], ["Al", -6.37, 6.61, -10.41], ["Al", -4.05, -2.16, -2.62], ["Al", -4.21, 1.97, -8.52], ["Al", -3.87, -0.44, -7.11], ["Al", -3.39, -0.57, -4.57], ["Al", -2.09, -0.03, -8.95], ["Al", -1.69, -2.32, -6.02], ["Al", -1.24, 0.75, -1.49], ["Al", -1.75, 6.61, -12.84], ["Al", -2.01, 6.39, -10.28], ["Al", -0.27, -2.27, -3.42], ["Al", -16.16, 2.0, -8.88], ["Al", -0.27, -0.1, -7.08], ["Al", -0.75, 0.05, -4.51], ["Al", -14.26, -0.07, -8.84], ["Al", -14.48, -8.67, -14.16], ["Al", -14.92, -10.99, -12.99], ["Al", -14.62, -10.31, -10.51], ["Al", -12.38, 2.01, -2.89], ["Al", -12.95, 4.55, -12.55], ["Al", -12.43, -6.46, -20.16], ["Al", -12.44, 4.14, -6.98], ["Al", -12.65, -8.41, -16.06], ["Al", -10.26, 4.13, -8.62], ["Al", -12.34, -2.17, -20.64], ["Al", -12.41, -4.2, -18.85], ["Al", -11.63, -3.74, -16.37], ["Al", -10.45, -4.75, -20.76], ["Al", -10.34, -8.59, -14.62], ["Al", -10.09, -10.88, -13.15], ["Al", -9.95, -11.0, -10.56], ["Al", -7.85, -10.45, -14.5], ["Al", -8.33, 6.15, -8.72], ["Al", -7.98, 3.99, -7.13], ["Al", -8.22, -8.46, -16.2], ["Al", -6.16, 4.3, -9.01], ["Al", -7.38, -11.9, -12.2], ["Al", -8.12, -2.0, -20.36], ["Al", -8.44, -4.26, -18.93], ["Al", -8.52, -4.06, -16.34], ["Al", -6.22, -4.08, -20.35], ["Al", -5.52, 1.29, -5.71], ["Al", -6.3, -8.22, -14.53], ["Al", -5.3, -10.09, -13.04], ["Al", -6.01, -10.45, -10.43], ["Al", -3.22, 1.72, -3.16], ["Al", -4.29, -6.27, -20.37], ["Al", -4.36, 4.23, -7.15], ["Al", -4.58, -8.97, -16.27], ["Al", -2.14, 4.28, -8.68], ["Al", -3.86, -2.14, -20.59], ["Al", -4.14, -4.1, -18.78], ["Al", -4.24, -4.13, -16.19], ["Al", -1.93, -4.17, -20.28], ["Al", -2.18, -8.3, -15.13], ["Al", -2.53, -9.41, -12.66], ["Al", -1.37, -10.7, -10.63], ["Al", -0.26, 2.41, -3.33], ["Al", -16.02, 6.23, -8.87], ["Al", -16.09, 4.17, -7.24], ["Al", -15.6, -7.81, -16.43], ["Al", -14.15, 4.09, -8.97], ["Al", -16.07, -4.61, -22.77], ["Al", -16.16, -2.16, -20.0], ["Al", -15.81, -4.5, -18.72], ["Al", -16.01, -4.63, -16.17], ["Al", -14.22, -4.25, -20.8], ["Ca", -12.15, -8.8, -11.78], ["Ca", -10.32, -6.5, -17.58], ["Ca", -8.09, -8.53, -11.73], ["Ca", -6.34, -6.18, -17.53], ["Ca", -2.24, -6.35, -17.66], ["Ca", -14.19, -1.96, -17.39], ["Ca", -14.18, 2.08, -17.46], ["Ca", -12.06, -4.15, -11.64], ["Ca", -8.12, -4.52, -11.61], ["Ca", -6.26, -1.98, -17.52], ["Ca", -5.81, -6.23, -5.87], ["Ca", -4.26, -4.01, -11.69], ["Ca", -1.91, -2.36, -17.34], ["Ca", -0.09, -4.45, -11.68], ["Ca", -14.39, -2.31, -5.97], ["Ca", -12.08, -0.22, -11.55], ["Ca", -10.07, -2.06, -5.75], ["Ca", -6.16, -2.21, -5.68], ["Ca", -4.19, -0.14, -11.67], ["Ca", -16.17, 0.06, -11.77], ["Ca", -14.35, 1.86, -5.92], ["Ca", -12.32, 0.02, -0.3], ["Ca", -10.29, 2.12, -5.71], ["Ca", -8.14, 4.26, -11.49], ["Ca", -4.16, 4.47, -11.58], ["Ca", -4.05, -12.61, -11.61], ["Ca", -2.16, 2.24, -6.13], ["Ca", -16.18, 4.08, -11.63]]}, "notes_on_the_results": {"doubts": ["In the relaxation up to 22% of a cell's atoms on sites moved by over 0.6 Å, so the lattice has partly rebuilt itself, and the name says only how it began.", "A cell changed its shape by 6%, which a film's surroundings might not allow."]}, "run_times": ["relaxations with the learned potential PET-MAD, and not DFT, 4 runs (200 atoms): 40 to 1,088 s each on 4 vCPUs (AMD EPYC, Intel Xeon).", "PBEsol relaxation, in VASP, 8 runs (200 atoms): 1,465 to 4,678 s each on 32 vCPUs (AMD EPYC, Intel Xeon).", "r²SCAN single point with optical matrix elements, in VASP, 6 runs (200 atoms): 1,131 to 3,570 s each on 32 vCPUs (AMD EPYC, Intel Xeon).", "PBEsol single point with optical matrix elements, in VASP, 6 runs (200 atoms): 689 to 1,494 s each on 32 vCPUs (AMD EPYC, Intel Xeon).", "LDA single point with optical matrix elements, in VASP, 6 runs (200 atoms): 808 to 1,423 s each on 32 vCPUs (AMD EPYC)."]}